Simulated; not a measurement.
{"formula": "Ca2GeS4", "space_group": "Pnma", "property": "band gap under pressure", "method": {"name": "r²SCAN+rVV10, from cells of slightly less and more volume with the shape and atoms relaxed, at 0 K", "program": "dft", "known_error": "In our tests of r²SCAN on nine mostly stiff crystals without moments, the gap's dE/d ln V was on average 1.0 eV from the measured one and its dE/dP 7 meV per GPa, though a soft crystal's error per GPa can be many times that."}, "notes": ["The remaining notes are on the crystal's structure and ground state.", "The gap in r²SCAN+rVV10 is typically 20 to 30% too narrow, by our tests."], "caution": "Some of these results are doubtful; see the notes after them.", "structure": {"cell": {"a": 13.603, "b": 8.171, "c": 6.305}, "sites": [["Ca", "4a", 0, 0, 0], ["Ca", "4c", 0.2268, 0.25, 0.4825], ["Ge", "4c", 0.4069, 0.25, 0.9074], ["S", "4c", 0.0582, 0.25, 0.7296], ["S", "4c", 0.4076, 0.25, 0.2554], ["S", "8d", 0.169, 0.5368, 0.2601]], "relaxed_in": "r²SCAN+rVV10", "starting_structure": "a calculated one from the Materials Project"}, "values": {"gap_slope_with_pressure_meV_per_GPa": null, "gap_slope_with_log_volume_eV": null, "least_direct_gap_slope_with_log_volume_eV": -0.7, "hydrostatic_bulk_modulus_GPa": 45.4}, "ground_state": {"method": "r²SCAN+rVV10", "program": "dft", "energy_above_hull_meV_per_atom": 0, "band_gap_eV": 2.95, "magnetic_order": "none"}, "notes_on_the_results": {"notes": ["With 2% less and more volume (steps of 0.02 in ln V), and the shape and atoms relaxed, the pressure changes by +0.94 and −0.87 GPa, which is a bulk modulus of 45.4 GPa. Each 1% of volume changes a by 0.52%, b by 0.28% and c by 0.21%.", "The r²SCAN+rVV10 gap changes by +3 meV when squeezed and by −15 meV when stretched. Those make no single slope, as the top of the valence bands moves to another k-point when squeezed. The squeezed side alone gives a dE/d ln V of −0.16 eV and the stretched side −0.74, and neither counts as a result.", "The least direct gap changes by +13 meV when squeezed and by −15 meV when stretched, so its dE/d ln V is −0.70 eV and its dE/dP is 15.3 meV per GPa.", "A slope of under 1 eV in the volume is within the method's error, so even its sign is unsure.", "The remaining notes are on the crystal's structure and ground state.", "Learned potentials relaxed some other structures of this formula and put them higher, and DFT didn't calculate them, so one may still be lower."]}, "run_times": {"this_property": ["r²SCAN+rVV10 relaxation in a fixed cell, 8 runs (28 atoms, 60 k-points): from 16 s (1 step) to 35 s (4 steps) on 16 vCPUs (AMD EPYC), summing to 3.3 min.", "r²SCAN+rVV10 single point with band energies, 3 runs (28 atoms, 18 k-points, bands at 36 k-points): 16 to 19 s each on 16 vCPUs (AMD EPYC), summing to 53 s.", "Together these used 66 vCPU-minutes."]}}